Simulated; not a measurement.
{"formula": "Ba4YMo3O12", "space_group": "Immm", "property": "magnetic ground state among collinear orders", "method": {"name": "r²SCAN+U (U = 2.7 eV on Mo)", "program": "dft", "known_error": "On oxides and halides with a U in our tests, it told rightly whether a magnet has a net moment or is an antiferromagnet in 158 of 184, missed measured ordered moments by 0.3 μB on average, and gave an order to 10 of 11 that really have none. Its competing phases and elements may have used any of our builds. Put on one zero, their energies agreed within 0.13 meV per atom in nine of ten, but about one magnetic run in fifty ended in another state."}, "notes": ["The moments are spins alone, and a site's is that within a sphere whose radius is about 0.4 of its atom's shortest bond. That holds only a third to three quarters of a 4d or 5d ion's spin.", "A label such as Mo2 counts that element's sites, in the structure's order.", "The gap in r²SCAN+U may be too narrow, but a U on Mo or W can also open a gap in a crystal that is really a metal.", "With a U, an order of the d orbitals can distort a crystal far more than it really does."], "caution": "Some of these results are doubtful; see the notes after them.", "values": {"magnetic_order": "antiferromagnetic", "kind_of_order_is_decided_in_this_method": true, "net_moment_μB_per_formula_unit": 0.0, "site_moments_μB": {"Mo2": [1.0, -1.0], "Mo1": [1.0, -1.0], "Mo3": [0.56, -0.56], "O2": [0.04, -0.04], "O3": [0.03, -0.03]}, "list_of_orders": [{"order": "the ground state's order (spins opposed in none of the Mo2–Mo3 pairs at 4.13 Å, none of the Mo1–Mo2 pairs at 4.13 Å and all of the Mo1–Mo3 pairs at 4.19 Å)", "energy_meV_per_magnetic_atom": -54}, {"order": "spins opposed in none of the Mo2–Mo3 pairs at 4.13 Å, all of the Mo1–Mo2 pairs at 4.13 Å and all of the Mo1–Mo3 pairs at 4.19 Å", "energy_meV_per_magnetic_atom": -39}, {"order": "spins opposed in half of the Mo2–Mo3 pairs at 4.13 Å, half of the Mo1–Mo2 pairs at 4.13 Å and all of the Mo1–Mo3 pairs at 4.19 Å", "energy_meV_per_magnetic_atom": -31}, {"order": "parallel spins", "energy_meV_per_magnetic_atom": 0}, {"order": "spins opposed in all of the Mo2–Mo3 pairs at 4.13 Å, all of the Mo1–Mo2 pairs at 4.13 Å and all of the Mo1–Mo3 pairs at 4.19 Å", "energy_meV_per_magnetic_atom": 21}]}, "structure": {"cell": {"a": 8.256, "b": 8.275, "c": 8.354}, "sites": [["Ba", "8k", 0.25, 0.25, 0.25], ["Y", "2a", 0, 0, 0], ["Mo", "2b", 0, 0.5, 0.5], ["Mo", "2c", 0.5, 0.5, 0], ["Mo", "2d", 0.5, 0, 0.5], ["O", "4e", 0.2639, 0, 0], ["O", "4f", 0.2376, 0.5, 0], ["O", "4g", 0, 0.2627, 0], ["O", "4h", 0, 0.2484, 0.5], ["O", "4i", 0, 0, 0.2654], ["O", "4j", 0.5, 0, 0.2561]], "relaxed_in": "r²SCAN+U (U = 2.7 eV on Mo)", "starting_structure": "a calculated one from the Alexandria database"}, "ground_state": {"method": "r²SCAN+U", "program": "dft", "energy_above_hull_meV_per_atom": 17}, "notes_on_the_results": {"notes": ["By their coarse meshes of k-points, the list's energies can be several meV off.", "The crystal's relaxation began in space group Im-3m with 20 atoms in the primitive cell, and didn't keep that symmetry.", "Spins are parallel out to 4.14 Å, and opposed in all of the Mo1–Mo3 pairs at 4.18 Å and in none at 5.84 Å. The spins form alternating (001) layers, 4.2 Å apart. In the usual cubic axes of the undistorted crystal, they are (100) layers. The pairs that O bridges at over 140° are Mo–O–Mo at 4.13 Å (180°), all parallel; and Mo–O–Mo at 4.18 Å (180°), all opposed.", "This is the lowest state found from 15 collinear starts. The list's distances and energies, per Mo, are from rougher runs with fewer k-points, on the structure relaxed from parallel spins. With the two compared states relaxed and with the full k-points, this state lies 55 meV per Mo below parallel spins. The list leaves out further states, from −22 up.", "The electrons with a U may settle in several states, and this is the lowest that a search found in this cell. The orbitals with a U have less symmetry than the starting structure, and the atoms were free to follow. A run that starts from free atoms' orbitals, with high parallel spins, ends instead in a metal. That lies 14 meV per atom above the lowest state that a search of the orbitals finds, with both on a starting guess that a learned potential had relaxed and DFT hadn't."]}}